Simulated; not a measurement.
{"material": "amorphous Sb₂₅Si₂₀Ge₁₃Se₄₂", "family": "selector and phase-change alloys", "design": {"base": "Se", "second": "Ge", "second_percent": 13, "third": "Sb", "third_percent": 25, "fourth": "Si", "fourth_percent": 20}, "nominal_atomic_percent": {"Ge": 13.0, "Sb": 25.0, "Se": 42.0, "Si": 20.0}, "method": "One cell of this glass, which learned potentials quenched from the melt and DFT then relaxed. One cell's values scatter about the glass's. The melts were cooled under a load, which was chosen to bring six trial glasses near their measured densities. So fast a quench leaves more disorder than a real glass has, and the composition may really crystallise or unmix. VASP then calculated the cells in r²SCAN+rVV10 at one k-point, without spin. A learned potential proposes how the ions follow a strain or a field, and directions in which it slides are pinned. That can leave one cell's modulus a fifth too high. The moduli are Voigt's averages, an upper bound. Neighbours are counted within 0.4 Å of the sum of their covalent radii but not across four-membered rings, and their means are over the atoms. The mean bond length averages each kind of bond's median. The formation energy is from the elements' crystals and molecules, with no correction. The electrons' responses are plain r²SCAN's. The spectrum is of independent electrons on a finer mesh, with the empty bands raised by HSE06's shift. Tauc's line is fitted where α is 100,000 to 400,000 per cm. The index is at 1550 nm, from that spectrum alone. The index leaves out the defects' absorption, below the Tauc gap or under 0.25 eV in r²SCAN. A nearly gapless cell's index can be a fifth from the others'.", "check_against_measurements": {"summary": "Against measurements on chalcogenide films and glasses, this method's mean error, and its root-mean-square error in a change, were: density 3% low and 4% (32 cases, and 1 with no value); Young's modulus 14% low and 20% (32 cases); index 7% high and 11% (18 cases); dielectric constant κ 4% high and 24% (8 cases, and 2 with no value); Tauc gap 22% low and 29% (27 cases). Over amorphous materials of all sorts, they were 1% high and 2% for 50 bond lengths, and 1% high and 13% for 53 coordination numbers. Between like materials the Tauc gap did no better than predicting no change. There were too few cases to judge dielectric constant κ. No formation energy or thermal conductivity was compared.", "properties": {"density": {"bar": "met", "least_change_taken_as_resolved": "10%"}, "Young's modulus": {"bar": "missed, with an error in a change of 20%, against a bar of 13% and 44% for predicting no change", "least_change_taken_as_resolved": "22%"}, "refractive index": {"bar": "missed, with an error in a change of 11%, against a bar of 3.5% and 22% for predicting no change", "least_change_taken_as_resolved": "13%"}, "mean bond length": {"bar": "missed, with an error in a change of 2.7% among films, against a bar of 2% and 22% for predicting no change", "least_change_taken_as_resolved": "4%"}, "mean coordination number": {"bar": "missed, with an error in a change of 13% (15% among films), against a bar of 10% and 69% for predicting no change", "least_change_taken_as_resolved": "17%"}}, "failed": {"Tauc gap, between like materials": "an error in a change of 29%, against a bar of 9% and 24% for predicting no change"}}, "atoms_in_the_cell": {"Ge": 13, "Sb": 24, "Se": 41, "Si": 20}, "density_g_per_cm3": 4.371, "youngs_modulus_gpa": 22.062, "mean_coordination": 2.959, "mean_bond_length_angstrom": 2.494, "formation_energy_ev_per_atom": -0.144, "bulk_modulus_gpa": 17.359, "shear_modulus_gpa": 8.563, "failures": [], "structure_from_the_learned_potential": {"cubic_cell_side_angstrom": 14.198, "positions_angstrom": {"Ge": [[12.224, 7.454, 10.85], [3.801, 9.265, 0.234], [14.132, 1.057, 3.81], [2.322, 7.996, 9.141], [14.177, 0.251, 1.425], [4.377, 6.715, 9.268], [4.705, 1.845, 12.459], [4.196, 6.302, 1.401], [3.995, 5.403, 7.228], [6.405, 8.107, 9.194], [1.937, 4.264, 7.863], [4.631, 4.88, 10.863], [8.389, 6.66, 9.543]], "Sb": [[1.476, 4.65, 3.806], [2.608, 3.437, 11.899], [8.496, 5.777, 12.072], [5.973, 3.643, 7.215], [2.557, 1.158, 4.552], [8.383, 5.179, 7.238], [13.852, 5.376, 10.756], [12.199, 4.977, 6.692], [7.711, 7.27, 5.37], [5.272, 6.472, 3.88], [11.137, 5.708, 4.11], [5.554, 9.97, 10.959], [2.788, 10.333, 7.882], [5.394, 3.619, 3.773], [2.827, 10.498, 12.239], [2.811, 6.826, 5.25], [7.471, 10.772, 13.029], [13.498, 6.043, 2.424], [2.229, 2.09, 9.374], [3.84, 3.662, 1.288], [4.603, 11.027, 2.129], [0.284, 3.305, 5.995], [11.21, 2.106, 12.005], [6.336, 3.234, 14.101]], "Se": [[2.308, 7.719, 1.311], [0.418, 11.425, 13.708], [4.31, 0.458, 2.614], [0.816, 10.207, 6.248], [2.384, 13.604, 6.52], [9.073, 7.489, 1.271], [11.917, 13.703, 0.973], [2.088, 11.153, 2.914], [13.474, 9.517, 10.707], [5.517, 1.266, 10.273], [13.727, 8.491, 3.309], [11.264, 3.298, 0.227], [12.939, 12.815, 7.728], [6.541, 12.507, 6.105], [7.877, 4.116, 3.023], [11.306, 9.618, 5.916], [8.987, 10.88, 8.869], [8.324, 12.892, 11.879], [4.624, 13.689, 13.102], [11.757, 6.974, 13.155], [13.577, 12.842, 4.216], [1.194, 6.691, 12.418], [8.635, 0.668, 1.598], [1.576, 13.114, 10.49], [10.558, 7.661, 9.104], [13.651, 7.091, 6.989], [13.795, 1.882, 9.396], [8.643, 1.728, 12.177], [11.051, 2.182, 3.621], [0.608, 1.049, 13.385], [5.526, 12.106, 9.546], [4.463, 9.558, 6.012], [10.246, 13.093, 5.383], [11.159, 10.287, 0.743], [8.465, 10.48, 3.324], [7.743, 1.603, 5.359], [8.479, 0.313, 8.58], [5.632, 7.406, 13.96], [12.376, 13.12, 11.262], [9.197, 9.197, 11.967], [10.551, 3.629, 9.913]], "Si": [[6.244, 3.38, 9.812], [6.025, 5.423, 12.676], [1.334, 8.6, 11.196], [1.503, 12.593, 1.236], [10.818, 1.427, 1.447], [8.783, 2.054, 3.396], [13.769, 13.808, 9.556], [11.583, 8.289, 4.061], [9.53, 10.912, 5.299], [10.277, 8.523, 13.829], [7.779, 12.608, 9.684], [8.344, 13.847, 6.349], [3.735, 13.206, 0.93], [0.194, 13.282, 12.325], [6.457, 8.915, 6.948], [0.438, 12.472, 6.177], [10.104, 9.17, 2.443], [7.836, 10.77, 6.868], [0.804, 6.239, 8.59], [8.432, 3.547, 10.827]]}}, "structure_relaxed_by_dft": {"cubic_cell_side_angstrom": 14.281, "positions_angstrom": {"Ge": [[12.286, 7.508, 10.828], [3.651, 9.267, 0.097], [14.248, 1.136, 3.833], [2.374, 8.035, 9.173], [0.028, 0.248, 1.429], [4.426, 6.705, 9.241], [4.623, 1.897, 12.618], [3.926, 6.462, 1.567], [4.099, 5.377, 7.189], [6.526, 8.034, 9.275], [1.975, 4.332, 7.839], [4.578, 4.929, 10.937], [8.522, 6.602, 9.685]], "Sb": [[1.48, 4.658, 3.847], [2.537, 3.491, 11.92], [8.459, 5.828, 12.258], [6.035, 3.558, 7.403], [2.63, 1.232, 4.612], [8.501, 5.019, 7.473], [13.879, 5.417, 10.651], [12.311, 5.082, 6.753], [7.917, 7.099, 5.625], [5.466, 6.985, 3.737], [11.177, 5.746, 4.181], [5.621, 9.958, 10.97], [2.87, 10.379, 7.944], [5.474, 4.101, 3.759], [2.844, 10.52, 12.156], [2.983, 6.85, 5.205], [7.505, 10.831, 13.029], [13.563, 5.987, 2.488], [2.286, 2.179, 9.373], [3.808, 3.778, 1.327], [4.535, 10.95, 2.047], [0.28, 3.319, 6.066], [11.186, 2.056, 12.235], [6.268, 3.413, 14.19]], "Se": [[1.99, 7.835, 0.986], [0.563, 11.477, 13.727], [4.408, 0.382, 2.792], [0.941, 10.298, 6.251], [2.484, 13.728, 6.545], [9.165, 7.505, 1.257], [12.015, 13.807, 1.023], [2.075, 11.178, 2.922], [13.548, 9.571, 10.673], [5.537, 1.228, 10.498], [13.753, 8.479, 3.27], [11.397, 3.31, 0.339], [13.141, 12.847, 7.758], [6.546, 12.412, 6.103], [7.961, 4.157, 2.931], [11.503, 9.817, 5.848], [9.061, 10.973, 8.904], [8.316, 12.975, 11.884], [4.792, 13.843, 13.393], [11.817, 7.03, 13.138], [13.73, 12.987, 4.241], [1.112, 6.683, 12.391], [8.712, 0.678, 1.575], [1.698, 13.245, 10.511], [10.615, 7.726, 9.12], [13.813, 7.171, 6.899], [13.943, 1.89, 9.4], [8.603, 1.79, 12.468], [11.015, 2.159, 3.739], [0.703, 1.009, 13.467], [5.53, 12.115, 9.574], [4.534, 9.449, 6.117], [10.226, 13.165, 5.474], [11.214, 10.326, 0.779], [8.506, 10.484, 3.379], [7.511, 1.497, 5.233], [8.3, 0.326, 8.539], [5.547, 7.505, 14.142], [12.568, 13.186, 11.282], [9.308, 9.295, 12.015], [10.548, 3.623, 10.188]], "Si": [[6.228, 3.361, 9.997], [5.935, 5.606, 12.75], [1.303, 8.618, 11.196], [1.514, 12.651, 1.26], [10.905, 1.435, 1.542], [8.746, 2.047, 3.399], [13.955, 13.89, 9.571], [11.631, 8.333, 4.1], [9.583, 10.954, 5.348], [10.357, 8.579, 13.895], [7.773, 12.658, 9.684], [8.249, 13.891, 6.311], [3.751, 13.312, 1.058], [0.307, 13.356, 12.348], [6.586, 8.83, 7.026], [0.549, 12.579, 6.178], [10.148, 9.193, 2.478], [7.902, 10.733, 6.916], [0.838, 6.31, 8.54], [8.391, 3.569, 11.056]]}}, "run_times": ["melt and quench on a learned NEP in LAMMPS, and an anneal on PET-MAD-S 1.6, 6 runs (98 to 102 atoms): 1,094 to 1,561 s each on 4 vCPUs (AMD EPYC).", "r²SCAN+rVV10 relaxation in VASP, 6 runs (98 to 102 atoms): 448 to 1,205 s each on 16 vCPUs (AMD EPYC).", "r²SCAN response to a field in VASP, 2 runs (98 to 102 atoms): 2,092 to 2,241 s each on 16 vCPUs (AMD EPYC).", "r²SCAN+rVV10 force constants in VASP, 2 runs (98 to 102 atoms): 526 to 634 s each on 16 vCPUs (AMD EPYC).", "r²SCAN+rVV10 elastic constants in VASP, 6 runs (98 to 102 atoms): 672 to 1,358 s each on 16 vCPUs (AMD EPYC).", "HSE06 levels in VASP, 4 runs (98 to 102 atoms): 172 to 219 s each on 16 vCPUs (AMD EPYC).", "r²SCAN optical spectrum in VASP, 4 runs (98 to 102 atoms): 435 to 1,052 s each on 16 vCPUs (AMD EPYC).", "r²SCAN response to a field in VASP, with no result, 2 runs: 93 to 17,634 s each on 16 vCPUs (AMD EPYC)."]}